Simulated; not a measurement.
{"formula": "K2Cu3MgF12", "space_group": "R-3m", "property": "Bader charges", "method": {"name": "r²SCAN, with Bader's analysis of the density", "program": "our DFT code", "known_error": "In our tests on over 100 crystals, our DFT code's and VASP's mean charges of an element differed by 0.01 e in the median, and by about 0.3 e at most, in perchlorates, where our DFT code's match a calculation with all the electrons."}, "notes": ["Sites are numbered by element in the order of the structure's list, and are given only where an element's atoms differ by 0.05 e or more.", "A Bader charge is not an oxidation state: in a salt it's usually smaller, and in an alloy it also counts how the atoms share the space.", "Our own script averages the atoms' charges, and gives any maximum of the density on a bond between two like atoms of a non-metal or metalloid to those atoms.", "Electrons between the atoms, as in an electride, count as an atom's unless the density has a maximum there.", "The remaining notes are on the crystal's structure and ground state.", "Without a U, r²SCAN can turn an insulating oxide or halide with moments into a metal.", "r²SCAN can give a metal moments that are too large, or that the real one lacks, and can choose the wrong order."], "caution": "The crystal's structure or ground state is in some doubt; see the notes after the results.", "structure": {"cell": {"a": 7.21, "c": 17.13}, "sites": [["K", "6c", 0, 0, 0.352], ["Cu", "9d", 0.5, 0, 0.5], ["Mg", "3a", 0, 0, 0], ["F", "18h", 0.1281, 0.8719, 0.1903], ["F", "18h", 0.1341, 0.8659, 0.9398]], "relaxed_in": "r²SCAN", "starting_structure": "a calculated one from the Alexandria database"}, "values": {"mean_charges_e": {"K": 0.94, "Cu": 1.68, "Mg": 1.79, "F": -0.73}, "charges_of_unlike_sites_e": {"F1": -0.69, "F2": -0.76}, "mean_basin_volumes_Å3": {"K": 23.7, "Cu": 7.3, "Mg": 4.4, "F": 14.9}}, "ground_state": {"method": "r²SCAN", "program": "our DFT code", "energy_above_hull_meV_per_atom": 7, "magnetic_order": "ferrimagnetic", "kind_of_order_is_decided_in_this_method": false}, "notes_on_the_results": {"notes": ["The remaining notes are on the crystal's structure and ground state.", "The magnetic order is undecided, since the lowest states are too close to rank with confidence.", "In its magnetic order, a distortion strains the crystal by up to 1.0% and shifts atoms by up to 0.05 Å, which is averaged out in the structure that is given.", "The ground state's Fermi level lies about 0.4 eV above a gap of about 0.7 eV, with 1 electron between them for every 18 atoms."]}, "run_times": {"this_property": ["Our DFT code, r²SCAN single point with Bader charges (18 atoms, 484 k-points, spin-polarised): 1.8 min on 16 vCPUs (Intel Xeon)."]}}